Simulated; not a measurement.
{"formula": "SmS", "space_group": "Fm-3m", "property": "the elastic constants, and the bulk, shear and Young's moduli, in HSE06", "method": {"name": "small strains in HSE06, starting from the crystal as relaxed in HSE06", "program": "dft", "run_in": "HSE06", "as_run": ["There are no elastic constants in HSE06. It has little or no gap there, and r²SCAN, which puts its 4f levels at the Fermi level, can't correct its stresses for the coarse k-mesh."], "in_general": "The crystal is relaxed in HSE06, with D3 dispersion if its ground state is in HSE06+D3 or has layers, chains or molecules, and strained slightly along each independent direction, in its magnetic order. Each cell's atoms are relaxed on a coarse k-mesh, and r²SCAN's change of stress on a fine one corrects for that, except in magnetic, correlated or nearly gapless insulators. The moduli are Hill's means at 0 K. The DFT code relaxes the crystal and each strained cell's atoms, and gives the stresses. Our own scripts combine them and fit the constants.", "caveats": ["Its ground states have the 4f electrons of Sm in the valence, without multiplets, so a moment is a spin moment alone. The real Sm²⁺ ion has no moment in its ground state, since its orbital moment cancels its spin. So the magnetic order here isn't real, though in our tests with r²SCAN+U it moved the gap by 0.5 eV."]}, "values": {"bulk_modulus_in_HSE06_in_GPa": null, "shear_modulus_in_HSE06_in_GPa": null, "Young's_modulus_in_HSE06_in_GPa": null}, "structure": {"cell": {"a": 5.983}, "sites": [["Sm", "4a", 0, 0, 0], ["S", "4b", 0.5, 0.5, 0.5]], "relaxed_in": "HSE06", "starting_structure": "a measured one from the Crystallography Open Database"}, "notes_on_the_results": {"notes": ["There are no elastic constants in HSE06. It has little or no gap there, and r²SCAN, which puts its 4f levels at the Fermi level, can't correct its stresses for the coarse k-mesh."]}}